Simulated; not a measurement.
{"formula": "Rb4IrF10", "space_group": "I4/m", "property": "band gap", "method": {"name": "HSE06, without phonons or spin–orbit coupling", "program": "dft", "known_error": "In our tests HSE06 and r²SCAN disagreed on which magnets are half-metals, as on Co₂MnSi and Co₂FeSi, and we have no test of one spin's gap against measurement."}, "notes": ["HSE06 exaggerates a metal's splitting of the spins, and can make a half-metal of one that really has no such gap, or no moments.", "The calculation keeps the crystal's symmetry, so it could miss a gap that needs orbitals or charges to order, or atoms to pair.", "Spin–orbit coupling, which is left out, can open a gap in a partly filled 4d or 5d shell.", "An atomic sphere holds only a third to three quarters of a 4d or 5d ion's spin.", "The remaining notes are on the crystal's structure and ground state.", "Without a U, r²SCAN can turn an insulating oxide or halide with moments into a metal.", "r²SCAN can give a metal moments that are too large, or that the real one lacks, and can choose the wrong order."], "caution": "The crystal's structure or ground state is in some doubt; see the notes after the results.", "values": {"band_gap_eV": 0.0, "gap_of_one_spin_eV": 4.8, "sizes_of_the_largest_moments_within_atomic_spheres_μB": {"F": 0.28, "Ir": 0.25}}, "structure": {"cell": {"a": 9.695, "c": 6.051}, "sites": [["Rb", "8h", 0.2035, 0.3931, 0], ["Ir", "2a", 0, 0, 0], ["F", "4d", 0, 0.5, 0.25], ["F", "16i", 0.0746, 0.1495, 0.1905]], "relaxed_in": "r²SCAN", "starting_structure": "a calculated one from the Alexandria database"}, "ground_state": {"method": "r²SCAN", "program": "dft", "energy_above_hull_meV_per_atom": 57, "band_gap_eV": 0.0, "band_gap_with_spin_orbit_eV": 0.0, "magnetic_order": "ferromagnetic"}, "notes_on_the_results": {"notes": ["It is a half-metal in HSE06: the majority spin has a gap of 4.80 eV, with the Fermi level about 0.9 eV above the gap's lower edge.", "In r²SCAN it is a half-metal too.", "The remaining notes are on the crystal's structure and ground state.", "The Ir ions lie on a symmetry axis and, by a rough count from the net moment, may have their d level partly filled. Uniform strains that split it led to no clearly lower state, but no run started from a Jahn–Teller distortion that alternates from ion to ion. So r²SCAN could have missed a gap that needs such a distortion, or an order of the orbitals or charges.", "The ground state's Fermi level lies about 0.1 eV below a gap of about 2.7 eV, with 1 hole between them for every 15 atoms."]}, "run_times": {"this_property": ["HSE06 single point with band energies (15 atoms, 81 k-points, bands at 9 k-points, spin-polarised): 1.9 min on 16 vCPUs (Intel Xeon).", "HSE06 single point with band energies (15 atoms, 81 k-points, bands at 9 k-points, spin-polarised): 76 s on 32 vCPUs (Intel Xeon).", "PBEsol+U single point, 4 runs (15 atoms, 3×3×3 k-mesh, spin-polarised): 21 to 57 s each on 4 vCPUs (Intel Xeon), summing to 2.4 min.", "PBEsol+U search for the lowest filling of the orbitals (15 atoms, 3×3×3 k-mesh, spin-polarised, light settings): 3.5 min on 4 vCPUs (Intel Xeon).", "PBEsol+U single point (15 atoms, 3×3×3 k-mesh, spin-polarised): 26 s on 4 vCPUs (Intel Xeon).", "Together these used 97 vCPU-minutes."]}}